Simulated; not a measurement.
{"formula": "Cu2BeSnS4", "space_group": "I-42m", "property": "point defect", "of": {"defect": "N on S's site"}, "method": {"name": "DD-RSH-CAM supercell at one k-point, with the atoms held where r²SCAN left them after a search in PBEsol, and corrected for its size", "program": "VASP 6.6.1, with our DFT code for the band gap and the permittivities, and pydefect 0.10.1 for the correction", "known_error": "Four deep acceptors' levels were 0.4 to 1.2 eV deeper than measured."}, "notes": ["Those differ slightly, which adds to the error of any difference between the runs, and can by itself fail a check.", "Charges from +1 to −1 were calculated, in a supercell of 48 atoms whose images lie 9.9 Å apart. There, at one mean-value k-point, away from Γ, VASP relaxed eight defect structures with PBEsol, and then, with r²SCAN, the best at each charge that the defect held. A relaxation stops, often at its first step in the second functional, once it is predicted to gain under 4 meV more in the first or 8 meV in the second, and that gain is counted. One that runs out of steps may have up to 50 meV left. The size correction (after Kumagai and Oba) uses a static permittivity of 9.6 to 10.8 by axis, from our DFT code's perturbation theory with r²SCAN. That functional gives this crystal a direct gap of only 0.34 eV, so the permittivity is a rough one, from a coarse k-mesh that avoids the points of high symmetry.", "Only the nearest neighbours are listed, so longer bonds may be left out.", "The remaining notes are on the crystal's structure and ground state.", "r²SCAN puts Cu's and Ag's filled d levels too high, so such a compound's gap is typically 0.6 to 1.1 eV too narrow, and can close."], "caution": "Some of these results are doubtful; see the notes after them.", "values": {"host_band_gap_eV": 1.53, "stable_charges": [0, -1], "transition_levels": [{"charges": "0/-1", "above_valence_band_eV": 1.13, "below_conduction_band_eV": 0.4}]}, "structure": {"cell": {"a": 5.23, "c": 10.712}, "sites": [["Cu", "4d", 0, 0.5, 0.25], ["Be", "2a", 0, 0, 0], ["Sn", "2b", 0, 0, 0.5], ["S", "8i", 0.2243, 0.2243, 0.1255]], "relaxed_in": "r²SCAN", "starting_structure": "a calculated one, made by putting other elements into a structure from the Materials Project or the Crystallography Open Database and relaxing it with the learned potential PET-OMat"}, "ground_state": {"method": "r²SCAN", "program": "our DFT code", "energy_above_hull_meV_per_atom": 26, "magnetic_order": "none"}, "notes_on_the_results": {"notes": ["VASP then ran DD-RSH-CAM on three of the defect's structures and on the perfect cell, with the atoms held. Those are the states that were stable in r²SCAN or might become so, and the hybrid hasn't tested any other charge. The valence-band top is the perfect cell's highest level, moved by r²SCAN's step from its k-point to the true top, and the gap of 1.5 eV is DD-RSH-CAM's by our DFT code. These values leave out spin–orbit coupling, which hardly changes the ground state's gap. DD-RSH-CAM's share of exact exchange falls from 100% at short range to 11% at long range, which is the inverse of the crystal's electronic permittivity, and is half way between at 0.4 Å. In our tests DD-RSH-CAM gives Cu₂O its measured gap, but makes those of CuCl, CuBr and CuI 0.5 to 0.8 eV too wide.", "As the Fermi level rises through the gap, the defect's charge goes from 0 to −1. (0/−1) lies 1.13 eV above the valence-band top and 0.40 eV below the conduction-band bottom. No positive state was found to be stable in the gap.", "Counting from the valence-band top, the study from r²SCAN's energies, in HSE06's gap of 1.2 eV, has (0/−1) at 0.80 eV. That puts (0/−1) 0.36 eV below HSE06's conduction-band bottom.", "At a charge of −1, it has 1 Be at 1.65 Å, 2 Cu at 1.99 Å and 1 Sn at 2.05 Å, where S had 1 Be at 2.13 Å, 2 Cu at 2.29 Å and 1 Sn at 2.44 Å. At a charge of 0, with one unpaired electron and 77% of the atoms' spin on one Cu, it has 1 Be at 1.68 Å, 2 Cu at 1.95 Å and 1 Sn at 2.08 Å, where S had 1 Be at 2.13 Å, 2 Cu at 2.29 Å and 1 Sn at 2.44 Å.", "At a charge of 0, DD-RSH-CAM leaves a force of 1.1 eV/Å, net of any in the perfect cell, on an atom, so that state might gain up to some tenths of an eV by relaxing."]}, "run_times": {"this_property": ["Our DFT code, r²SCAN DFPT permittivity and Born charges with their ground state (8 atoms, 245 k-points, further k-points of its own for the field's response): 51 s on 16 vCPUs (AMD EPYC).", "Our DFT code, RPA@r²SCAN dielectric matrix at one q-point with its ground state (8 atoms, 9 k-points, 1,315 empty bands, 150 eV screening cutoff): 34 s on 16 vCPUs (AMD EPYC).", "Our DFT code, DD-RSH-CAM single point (8 atoms, 5×5×5 k-mesh): 41 s on 16 vCPUs (AMD EPYC).", "Our DFT code, DD-RSH-CAM's screened stand-in single point with band energies (8 atoms, 5×5×5 k-mesh, bands at 1 k-point): 50 s on 16 vCPUs (Intel Xeon).", "Our DFT code, HSE06 single point with band energies (8 atoms, 5×5×5 k-mesh, bands at 1 k-point): 39 s on 16 vCPUs (AMD EPYC).", "Our DFT code, r²SCAN single point with band energies (8 atoms, 147 k-points, bands at 4 k-points): 9 s on 4 vCPUs (AMD EPYC).", "Our DFT code, r²SCAN DFPT permittivity and Born charges with their ground state (8 atoms, 75 k-points): 4.8 min on 4 vCPUs (AMD EPYC).", "Our DFT code, r²SCAN DFPT Γ-point phonons with their ground state (8 atoms, 75 k-points): 15 min on 4 vCPUs (AMD EPYC).", "pydefect, finite-size charge corrections, 13 runs: 2 s each on 4 vCPUs (AMD EPYC), summing to 26 s.", "Its runs, timed or not, include those on the perfect crystal, and the semilocal search for the defect's structures."]}}